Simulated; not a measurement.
{"formula": "Co2V2O7", "space_group": "P2_1/c", "property": "magnetic ground state among collinear orders", "method": {"name": "r²SCAN+U (U = 2.3 eV on Co and 1 eV on V)", "program": "dft", "known_error": "On oxides and halides with a U in our tests, it told rightly whether a magnet has a net moment or is an antiferromagnet in 158 of 184, missed measured ordered moments by 0.3 μB on average, and gave an order to 10 of 11 that really have none. Its competing phases and elements may have used one too. Put on one zero, their energies agreed within 0.13 meV per atom in nine of ten, but about one magnetic run in fifty ended in another state."}, "notes": ["The moments are spins alone, and a site's is that within a sphere whose radius is about 0.4 of its atom's shortest bond.", "A label such as Co1 counts that element's sites, in the structure's order.", "In our tests on oxides, the gap in r²SCAN with a U missed measured ones by 0.5 eV on average, and was about as often too wide as too narrow."], "caution": "Some of these results are doubtful; see the notes after them.", "values": {"magnetic_order": "antiferromagnetic", "kind_of_order_is_decided_in_this_method": true, "net_moment_μB_per_formula_unit": 0.0, "site_moments_μB": {"Co1": [2.59, -2.59], "Co2": [2.58, -2.58], "O4": [0.03, -0.03]}, "list_of_orders": [{"order": "the ground state's order (spins opposed in all of the Co1–Co1 pairs at 2.97 Å, all of the Co1–Co2 pairs at 3.07 Å, none at 3.08 Å and none at 4.88 Å)", "energy_meV_per_magnetic_atom": -3.1}, {"order": "spins opposed in all of the Co1–Co1 pairs at 2.97 Å, all of the Co1–Co2 pairs at 3.07 Å, none at 3.08 Å and all at 4.88 Å", "energy_meV_per_magnetic_atom": -2.5}, {"order": "spins opposed in all of the Co1–Co1 pairs at 2.97 Å, 3/4 of the Co1–Co2 pairs at 3.07 Å, 1/4 at 3.08 Å and 1/4 at 4.88 Å", "energy_meV_per_magnetic_atom": -2.0}, {"order": "parallel spins", "energy_meV_per_magnetic_atom": 0}]}, "structure": {"cell": {"a": 6.61, "b": 8.365, "c": 9.477, "beta": 100.61}, "sites": [["Co", "4e", 0.1462, 0.1215, 0.4636], ["Co", "4e", 0.3058, 0.1118, 0.1798], ["V", "4e", 0.194, 0.0195, 0.8136], ["V", "4e", 0.3612, 0.7418, 0.031], ["O", "4e", 0.0281, 0.0798, 0.2471], ["O", "4e", 0.1484, 0.6224, 0.9943], ["O", "4e", 0.1727, 0.1305, 0.9596], ["O", "4e", 0.2521, 0.1418, 0.6834], ["O", "4e", 0.3235, 0.6258, 0.6515], ["O", "4e", 0.3922, 0.6305, 0.3769], ["O", "4e", 0.4291, 0.1287, 0.3972]], "relaxed_in": "r²SCAN+U (U = 2.3 eV on Co and 1 eV on V)", "starting_structure": "a measured one from the Crystallography Open Database"}, "ground_state": {"method": "r²SCAN+U", "program": "dft", "energy_above_hull_meV_per_atom": 0}, "notes_on_the_results": {"notes": ["By their coarse meshes of k-points, the list's energies can be several meV off.", "Spins are opposed in all of the Co1–Co1 pairs at 2.97 Å and in all of the Co1–Co2 pairs at 3.07 Å.", "This is the lowest state found from 54 collinear starts. The list's distances and energies, per Co, are from rougher runs with fewer k-points, on the structure relaxed from parallel spins. With the full k-points, and relaxed only where that promised a gain, this state lies 3.1 meV per Co below parallel spins. Relaxing this order promised next to no gain, so its structure is the one to which the parallel start relaxed. The list leaves out further states, from −1.3 up.", "The electrons with a U may settle in several states, and this is the lowest that a search found in this cell."]}}